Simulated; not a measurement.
{"fragment": "SiI3N(C(CH3)(NCH3))(CH3)", "formula": "SiC4H9N2I3", "face": "MnP-type RhSi(011)", "about": "Part of a network of reactions for the thermal atomic layer deposition of RhSi on itself. The slab was cut from the crystal at rev-vdW-DF2's lattice (a = 5.570, b = 3.107, c = 6.393 Å), and is 7.0 Å thick, with its lowest 50% of atoms held and Si outermost. In rev-vdW-DF2 it had the lowest surface energy of 38 endings of 9 low-index faces that aren't polar, each in its smallest cell, at chemical potentials midway between those of the film's equilibria with its two neighbouring solids. In rev-vdW-DF2's tests of this slab with Cl, CO and an adatom, a finer k-mesh than the energies' moved an energy of adsorption by up to 0.02 eV (1.2%), and more held layers by 0.05 eV (3.8%), where the percentages are of those energies' mean size. The film is taken to be this form of the crystal, though it may grow in another, or be amorphous.", "method": "Plane-wave PAW DFT. rev-vdW-DF2 made the structures and vibrations, from starts that learned potentials proposed, and r²SCAN+rVV10, optB88-vdW and RPBE are single points on those structures. optB88-vdW is close kin to rev-vdW-DF2, so their agreement shows little, and RPBE has no dispersion, so it binds large fragments too weakly. A star marks what is adsorbed. Each fragment is alone in its cell on a clean face, where a film that grows is crowded and rough. Energies are electronic, with no zero-point energy unless they say so. The slab is Rh48Si48, with its lowest 48 atoms held, in a cell of 1.58 nm² by 27.5 Å, with a dipole correction. Its k-mesh is 2×2 shifted for structures and 2×2 shifted for energies, which are extrapolated from a Gaussian smearing of 0.2 eV. Each energy had a search for lower electronic states. rev-vdW-DF2's also tested for a magnet, and the other methods have spin only where it found one. Free molecules and solids were relaxed in rev-vdW-DF2 too, in cells and meshes of their own, and each method has one cutoff for them and the slab. Atoms count as bonded within 1.22 times the sum of their covalent radii plus 0.1 Å, and hollows of different stacking aren't told apart. Wavenumbers are with the slab held still, so by the reduced mass the stretch of a bond to one of its atoms is too low, by up to about half where that atom is much the lighter.", "search": "The learned potential PET-MAD relaxed 112 starts, which were made by bringing the free molecule down onto the face, so a form that lies behind a barrier isn't among them. It then tried 96 changes to the lowest. Another learned potential relaxed 144 more starts. DFT relaxed 5 of the proposed structures. Its state came from none of those searches' starts, but from a second search or a saddle's descent.", "known_errors": ["Against 9 binding energies of H, O and small molecules on Ru, Rh and Ir, derived from measurements, the mean absolute error was 0.33 eV (29% of the mean size) in rev-vdW-DF2, 0.49 (43%) in r²SCAN+rVV10, 0.33 (29%) in optB88-vdW and 0.29 (25%) in RPBE. In rev-vdW-DF2, all of them were too strong. RPBE's error is mostly that of NH₃ and two alkanes, which it binds too weakly or not at all. In rev-vdW-DF2, 7 differences between them of over 0.2 eV (0.61 on average) were 25% off, and 100% had the right sign. So rev-vdW-DF2 missed our pass mark (0.2 eV and 25%, with differences under 50% off and 85% right in sign). Trends between faces are barely tested. No measured case had a halogen, a precursor or a large ligand, or was on Mo or a compound.", "A random 75 early fragments were searched again, about three times as hard and from another seed. In rev-vdW-DF2 that found a state over 0.1 eV lower (3% of a mean formation energy) in 6 of them, by at most 0.8 eV. The larger ones among them had had about 50 to 65 starts on PET-MAD, where later ones have 112."], "adsorption_energy_eV": {"reaction": "SiI3N(C(CH3)(NCH3))(CH3)(g) → SiI3N(C(CH3)(NCH3))(CH3)*", "rev-vdW-DF2": -1.5, "r²SCAN+rVV10": -1.64, "optB88-vdW": -1.65, "RPBE": 0.52, "range": "2.17 eV, 163% of their mean size (0.15 eV without RPBE)", "signs": "differ, but only by RPBE's"}, "formation_energy_eV": {"reaction": "4 CH4(g) + 2 NH3(g) + SiH4(g) + 3 HI(g) → SiI3N(C(CH3)(NCH3))(CH3)* + 10 H2(g)", "rev-vdW-DF2": 0.32, "r²SCAN+rVV10": 0.7, "optB88-vdW": 0.05, "RPBE": 3.83, "range": "3.78 eV, 309% of their mean size (0.65 eV without RPBE)", "signs": "agree"}, "desorption": {"about": "Whole, by detailed balance with an ideal gas, assuming that every collision sticks with no barrier, on 15 sites a nm². It may react sooner. The adsorbate's atoms vibrate harmonically on a rigid slab, with imaginary modes and those under 50 cm⁻¹ raised to that, which understates the entropy of what is loosely bound.", "°C": [200, 300, 400], "rev-vdW-DF2_zero_point_change_on_adsorbing_eV": 0.02, "free_energy_of_adsorption_at_10_Pa_eV": {"rev-vdW-DF2": [0.14, 0.47, 0.8], "r²SCAN+rVV10": [0.0, 0.34, 0.67], "optB88-vdW": [-0.01, 0.32, 0.65]}, "log10_rate_constant_per_s": {"rev-vdW-DF2": [5.0, 7.7, 9.5], "r²SCAN+rVV10": [3.6, 6.5, 8.5], "optB88-vdW": [3.4, 6.4, 8.4], "range": [1.6, 1.3, 1.1]}, "unbound_at_this_structure_or_too_weakly_bound_for_a_rate_in": ["RPBE"]}, "in_rev-vdW-DF2": {"bonded": "N to 1 Si; I to 1 Rh", "bonds_to_the_slab_Å": {"N5–Si(s)": [1.92], "I18–Rh(s)": [2.82]}, "own_bonds_Å": {"C1–N5": 1.48, "N5–C6": 1.34, "C6–C7": 1.5, "C6–N11": 1.35, "N11–C12": 1.48, "N11–Si16": 1.83, "Si16–I17": 2.48, "Si16–I18": 2.62, "Si16–I19": 2.51}, "bader_charge_e": -0.25, "bader_charges_e": {"C1": 0.29, "N5": -1.33, "C6": 1.01, "C7": 0.0, "N11": -1.43, "C12": 0.28, "Si16": 1.56, "I17": -0.4, "I18": -0.17, "I19": -0.41}, "work_function_eV": {"clean": 4.84, "with_it": 4.16}, "d_band_centre_of_the_bonded_atoms_when_clean_eV": -2.07, "largest_move_of_a_slab_atom_Å": 0.25, "wavenumbers_cm-1": "15 23 28 36 44 55 59 79 90 95 98 147 153 169 193 204 234 266 285 288 366 377 391 403 424 490 588 650 849 938 997 1029 1047 1084 1086 1113 1162 1335 1352 1366 1392 1401 1407 1424 1426 1429 1437 1486 2883 2891 2897 2950 2981 2992 2993 3041 3048", "poses_and_their_eV_above_it_on_the_structures_mesh": [["N to 1 Si; I to 1 Rh", 0.0], ["N to 1 Si; I to 1 Rh", 0.09], ["N to 1 Si; I to 1 Rh", 0.12], ["N to 1 Si; I to 1 Rh", 0.19]], "structure_Å": "C1 0.00 0.00 2.31; H2 -0.79 0.66 1.91; H3 -0.14 -0.14 3.39; H4 -0.11 -0.98 1.82; N5 1.36 0.50 2.04; C6 1.74 1.58 2.74; C7 0.70 2.51 3.26; H8 0.10 2.91 2.41; H9 0.01 1.98 3.93; H10 1.11 3.35 3.82; N11 3.04 1.80 3.00; C12 3.98 0.66 2.95; H13 3.40 -0.27 3.01; H14 4.67 0.73 3.81; H15 4.57 0.64 2.02; Si16 3.66 3.42 3.58; I17 6.10 3.38 3.16; I18 2.67 5.36 2.11; I19 3.26 3.42 6.06; Si(s) 1.97 0.18 0.24; Rh(s) 3.83 5.00 -0.43"}, "run_times": ["a search for a fragment's poses with the learned potential PET-MAD (115 atoms): 1,118 s on 16 vCPUs (Intel Xeon).", "relaxations with a learned potential, and not DFT (115 atoms): 33 s on one shared H100.", "rev-vdW-DF2 relaxation of a slab, 6 runs (96 to 115 atoms): 34 to 1,079 s each on 16 vCPUs (AMD EPYC, Intel Xeon).", "rev-vdW-DF2 single point on a slab, with a search for lower electronic states, 3 runs (96 to 115 atoms): 38 to 1,027 s each on 16 vCPUs (AMD EPYC, Intel Xeon).", "r²SCAN+rVV10 single point on a slab, with a search for lower electronic states, 2 runs (96 to 115 atoms): 191 to 283 s each on 16 vCPUs (AMD EPYC, Intel Xeon).", "optB88-vdW single point on a slab, with a search for lower electronic states, 2 runs (96 to 115 atoms): 39 to 48 s each on 16 vCPUs (AMD EPYC).", "RPBE single point on a slab, with a search for lower electronic states, 2 runs (96 to 115 atoms): 37 to 55 s each on 16 vCPUs (AMD EPYC).", "rev-vdW-DF2 force constants of an adsorbate by finite differences in the DFT code, 4 runs (115 atoms): 741 to 2,534 s each on 16 vCPUs (AMD EPYC, Intel Xeon)."]}